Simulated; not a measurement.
{"formula": "Tb6FeSb2", "space_group": "P-62m", "property": "Mössbauer parameters", "of": {"nucleus": "121Sb"}, "method": {"name": "r²SCAN+rVV10", "program": "our DFT code", "known_error": "These runs use our DFT code's usual PAW data, as the ground state did."}, "notes": ["The parameters are for atoms at rest. Velocities are for the γ ray of 37.13 keV. The coupling is eQVzz, for the ground level's tabulated quadrupole moment Q of −543 mb (Stone, IAEA, INDC(NDS)-0833, 2021).", "The hyperfine field rests on the calculated magnetic order, leaves out its orbital and dipolar parts, and isn't given as a value. At Sb in Pd₂MnSb it was 15% too large (Phys. Rev. C 13, OSTI 7362589).", "Spin–orbit coupling is left out, which can move the gradients at and beside Sb. In our tests it moved some heavy elements' by next to nothing, and Bi's in Bi₂Se₃ by over half.", "The gradients are those of the magnetic state, whose order, uneven filling of the orbitals or slight distortion can give a site a gradient or an asymmetry that the structure's symmetry forbids.", "The remaining notes are on the crystal's structure and ground state.", "Tb is calculated as trivalent, with its 4f electrons held in the core, so their moment and levels are left out. Its PAW file is pslibrary's, regenerated with an added f projector that was set by agreement with VASP.", "The ground state's values with spin–orbit coupling are our DFT code's without it, plus the changes that VASP finds in r²SCAN, since our DFT code can't add it with our PAW files that hold 4f electrons in the core.", "r²SCAN+rVV10 can give a metal moments that are too large, or that the real one lacks, and can choose the wrong order."], "caution": "The crystal's structure or ground state is in some doubt; see the notes after the results.", "values": {"sites": {"Sb": {"isomer_shift_mm_per_s": 1.74, "quadrupole_coupling_mm_per_s": 0.84, "Vzz_1e21_V_per_m2": -1.91, "asymmetry": 0, "Vzz_axis": "along c", "contact_hyperfine_field_T": null}}}, "structure": {"cell": {"a": 8.222, "c": 4.146}, "sites": [["Tb", "3f", 0.405, 0, 0], ["Tb", "3g", 0.7622, 0, 0.5], ["Fe", "1a", 0, 0, 0], ["Sb", "2d", "1/3", "2/3", 0.5]], "relaxed_in": "r²SCAN+rVV10", "starting_structure": "a calculated one from the Materials Project"}, "ground_state": {"method": "r²SCAN+rVV10", "program": "our DFT code", "energy_above_hull_meV_per_atom": null, "magnetic_order_without_4f_moments": "ferrimagnetic", "kind_of_order_is_decided_in_this_method": false}, "notes_on_the_results": {"notes": ["At Sb the calculation gives a contact hyperfine field of +2.3 T, counted as positive along the crystal's net spin moment.", "By Löwdin's projections in our DFT code, Sb's valence shell holds 1.50 s and 3.88 p electrons, of which the p orbital along the axis of Vzz holds 1.31 electrons, and the two across it 1.29 each on average. These counts move charge from anions to cations, so they compare only between sites with like neighbours, and to about 0.03 electron. In our tests an imbalance of under 0.2 electron followed the gradient poorly. In a few test crystals an s electron was worth about −19 mm/s of shift, and a p electron +1.", "The isomer shift is against InSb, from the density at the nucleus by a straight line that is fitted to the measured shifts of 16 sites. How well it ranks similar crystals hasn't been tested. Any hyperfine field from the 4f moments of Tb is left out.", "The remaining notes are on the crystal's structure and ground state.", "The magnetic order is undecided, since the lowest states are too close to rank with confidence.", "We don't give the energy above the hull, which is in doubt."]}, "run_times": {"this_property": ["Our DFT code, r²SCAN+rVV10 single point with electric field gradients (9 atoms, 2,000 k-points, spin-polarised): 3.6 min on 16 vCPUs (Intel Xeon).", "Our DFT code, r²SCAN+rVV10 single point with electric field gradients on a coarser k-mesh as a check (9 atoms, 960 k-points, spin-polarised): 5.7 min on 4 vCPUs (Intel Xeon).", "Our DFT code, r²SCAN+rVV10 single point (9 atoms, 576 k-points, spin-polarised): 67 s on 16 vCPUs (AMD EPYC).", "Together these used 98 vCPU-minutes."]}}